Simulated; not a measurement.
{"material": "NiAl(110) on NiGe(111) (MnP structure)", "family": "metal films on silicides and a germanide", "design": {"metal": "NiAl(110)", "substrate": "NiGe(111)"}, "interface": "NiAl(110) on NiGe(111) (MnP structure)", "metal_structure": "caesium chloride", "model": "A clean film on a clean face, at 0 K. It is strained to a common cell with at least six of its atoms to a layer, and never to a smaller one or a multiple of that, even where the two lattices match, so it usually meets the face at many different sites. The work of adhesion is the work to part them, or twice the metal's surface energy if that is less. The contact angle follows from it by the Young–Dupré equation.", "method": "r²SCAN+rVV10 with PAW at 450 eV, in the DFT code. The learned potential PET-MAD searched for the face's reconstruction and the film's placing, and DFT relaxed the lowest that it found, with the ceramic's lower half held and the film's outer layers rigid. There is no dipole correction. Each material's crystal and surface energy, and an insulator's band edges, were calculated once beforehand, and aren't among this design's timed runs.", "check_against_measurements": {"summary": "No measurement of wetting was found for these crystals, so the values are unchecked. On insulating oxides and halides, the same method's changes were 0.73 J/m² off, against 0.84 for predicting none.", "properties": {}}, "warnings": ["The film is perfectly ordered, and none of its elements is let gather at a face. Its contact angle is only formal."], "work_of_adhesion_J_per_m2": 2.55, "work_to_part_J_per_m2": 2.55, "work_to_part_before_sides_relax_J_per_m2": 3.04, "work_to_part_by_PET_MAD_J_per_m2": 2.09, "given_back_as_sides_relax_J_per_m2": {"film": 0.25, "ceramic": 0.24}, "contact_angle_degrees": 74, "metal_surface_energy_J_per_m2": 2.0, "ceramic_surface_energy_mean_of_both_faces_J_per_m2": 1.65, "first_layer_above_highest_ceramic_atom_angstrom": 1.99, "first_layer_to_nearest_ceramic_atom": {"Al–Ge": {"least_angstrom": 2.51, "mean_angstrom": 2.65, "film_atoms": 7, "film_atoms_near_the_least": 7, "near_means_within_angstrom": 0.35}, "Al–Ni": {"least_angstrom": 2.49, "mean_angstrom": 2.98, "film_atoms": 7, "film_atoms_near_the_least": 4, "near_means_within_angstrom": 0.35}, "Ni–Ge": {"least_angstrom": 2.32, "mean_angstrom": 2.43, "film_atoms": 7, "film_atoms_near_the_least": 7, "near_means_within_angstrom": 0.35}, "Ni–Ni": {"least_angstrom": 2.62, "mean_angstrom": 3.11, "film_atoms": 7, "film_atoms_near_the_least": 4, "near_means_within_angstrom": 0.35}}, "in_the_top_angstrom_of_a_cell_of_the_bare_face": "3 Ge", "area_angstrom2": 81.6, "film_principal_strains": [0.0685, -0.0551], "angle_as_laid_between_film_shortest_in_plane_bond_and_face_shortest_repeat_degrees": 20.7, "k_mesh": [4, 2, 1], "crystals": ["NiGe is indexed in Pnma, with a = 5.301 Å, b = 3.433 Å, c = 5.782 Å, as DFT relaxed it. It started from the Crystallography Open Database's entry 9008935, which PET-MAD relaxed first.", "NiAl is indexed in Pm-3m, with a = 2.857 Å, as DFT relaxed it. It started from the Crystallography Open Database's entry 9008802, which PET-MAD relaxed first."], "structure_relaxed_by_PET_MAD": {"cell_angstrom": [[-1.866, 6.46, 0.0], [-10.765, -6.46, 0.0], [0.0, 0.0, 27.914]], "elements": ["Ge", "Ge", "Ni", "Ni", "Ge", "Ge", "Ge", "Ge", "Ni", "Ni", "Ge", "Ge", "Ni", "Ni", "Ni", "Ni", "Ge", "Ge", "Ni", "Ni", "Ge", "Ge", "Ge", "Ge", "Ni", "Ni", "Ge", "Ge", "Ni", "Ni", "Ni", "Ni", "Ge", "Ge", "Ni", "Ni", "Ge", "Ge", "Ge", "Ge", "Ni", "Ni", "Ge", "Ge", "Ni", "Ni", "Ni", "Ni", "Ge", "Ge", "Ni", "Ni", "Ge", "Ge", "Ge", "Ge", "Ni", "Ni", "Ge", "Ge", "Ni", "Ni", "Ni", "Ni", "Al", "Al", "Al", "Al", "Al", "Al", "Al", "Ni", "Ni", "Ni", "Ni", "Ni", "Ni", "Ni", "Al", "Al", "Al", "Al", "Al", "Al", "Al", "Ni", "Ni", "Ni", "Ni", "Ni", "Ni", "Ni", "Al", "Al", "Al", "Al", "Al", "Al", "Al", "Ni", "Ni", "Ni", "Ni", "Ni", "Ni", "Ni", "Al", "Al", "Al", "Al", "Al", "Al", "Al", "Ni", "Ni", "Ni", "Ni", "Ni", "Ni", "Ni"], "positions_angstrom": [[-5.816, 2.986, 5.5], [-10.265, -3.475, 5.5], [-5.622, -1.825, 5.874], [-11.937, -1.825, 5.874], [-4.12, -0.046, 5.765], [-10.436, -0.046, 5.765], [-3.363, 5.435, 5.924], [-7.812, -1.025, 5.924], [-6.379, 0.759, 6.163], [-10.828, -5.702, 6.163], [-1.985, 2.28, 6.201], [-8.301, 2.28, 6.201], [-4.21, 1.978, 6.999], [-8.659, -4.482, 6.999], [-3.294, -1.88, 7.229], [-9.61, -1.88, 7.229], [-5.588, -2.216, 8.124], [-11.903, -2.216, 8.124], [-1.098, -0.646, 8.326], [-7.413, -0.646, 8.326], [-5.98, 1.18, 8.425], [-10.429, -5.28, 8.425], [-3.387, 0.144, 8.519], [-9.702, 0.144, 8.519], [-1.968, 1.981, 8.674], [-8.284, 1.981, 8.674], [-3.775, 3.539, 8.74], [-8.224, -2.922, 8.74], [-6.042, 3.192, 9.642], [-10.491, -3.268, 9.642], [-5.157, -0.655, 9.914], [-11.472, -0.655, 9.914], [-2.966, 5.474, 10.662], [-7.36, -0.989, 10.688], [-2.966, 0.468, 10.823], [-9.233, 0.424, 10.811], [-1.534, 2.343, 10.938], [-7.824, 2.288, 10.969], [-5.089, 1.342, 11.519], [-9.454, -5.149, 11.5], [-3.825, 3.246, 11.061], [-8.248, -3.228, 11.013], [-3.93, -1.83, 11.543], [-10.251, -1.806, 11.541], [-1.774, 4.263, 12.271], [-6.138, -2.251, 12.254], [-0.669, 0.646, 12.368], [-7.09, 0.633, 12.501], [-3.558, 0.143, 14.268], [-9.275, 0.102, 14.346], [-5.332, 1.644, 14.093], [-9.615, -5.377, 14.149], [-3.782, 3.465, 14.317], [-8.752, -3.165, 14.268], [-7.514, 2.509, 14.198], [-0.815, 2.516, 13.848], [-4.164, -2.174, 14.002], [-10.713, -1.756, 13.931], [-6.096, -0.795, 14.117], [-12.9, -0.801, 14.317], [-4.053, 5.342, 12.855], [-8.383, -1.41, 12.846], [-2.881, 1.868, 12.912], [-7.464, -4.534, 12.897], [-11.194, -1.3, 16.343], [-6.584, 0.555, 16.337], [-10.464, 1.505, 16.423], [-1.887, 2.156, 16.336], [-5.59, 3.195, 16.284], [-7.569, -2.193, 16.361], [-2.62, -0.547, 16.509], [-10.477, -3.526, 15.966], [-5.165, -1.386, 16.359], [-8.902, -0.238, 16.624], [-0.23, 0.42, 16.442], [-4.168, 1.244, 16.422], [-8.066, 2.371, 16.543], [-2.834, 4.305, 16.377], [-9.491, -1.859, 18.365], [-4.633, -0.012, 18.405], [-8.421, 1.008, 18.499], [-10.485, -4.579, 18.354], [-3.584, 2.808, 18.342], [-5.59, -2.72, 18.408], [-2.542, 5.571, 18.432], [-1.147, 3.702, 18.321], [-7.059, -0.895, 18.394], [-10.883, 0.039, 18.407], [-2.186, 0.924, 18.42], [-5.976, 1.906, 18.371], [-8.007, -3.645, 18.44], [-5.073, 4.587, 18.396], [-11.406, -1.358, 20.394], [-6.526, 0.488, 20.394], [-10.401, 1.411, 20.394], [-1.646, 2.334, 20.394], [-5.521, 3.257, 20.394], [-7.53, -2.28, 20.394], [-2.65, -0.435, 20.394], [-9.97, -3.203, 20.394], [-5.09, -1.358, 20.394], [-8.966, -0.435, 20.394], [-0.21, 0.488, 20.394], [-4.085, 1.411, 20.394], [-7.961, 2.334, 20.394], [-3.081, 4.18, 20.394], [-9.468, -1.819, 22.414], [-4.588, 0.027, 22.414], [-8.463, 0.95, 22.414], [-10.472, -4.588, 22.414], [-3.583, 2.795, 22.414], [-5.592, -2.742, 22.414], [-2.579, 5.564, 22.414], [-1.143, 3.718, 22.414], [-7.028, -0.896, 22.414], [-10.903, 0.027, 22.414], [-2.148, 0.95, 22.414], [-6.023, 1.872, 22.414], [-8.032, -3.665, 22.414], [-5.019, 4.641, 22.414]]}, "structure_relaxed_by_DFT": {"cell_angstrom": [[-1.866, 6.46, 0.0], [-10.765, -6.46, 0.0], [0.0, 0.0, 27.914]], "elements": ["Ge", "Ge", "Ni", "Ni", "Ge", "Ge", "Ge", "Ge", "Ni", "Ni", "Ge", "Ge", "Ni", "Ni", "Ni", "Ni", "Ge", "Ge", "Ni", "Ni", "Ge", "Ge", "Ge", "Ge", "Ni", "Ni", "Ge", "Ge", "Ni", "Ni", "Ni", "Ni", "Ge", "Ge", "Ni", "Ni", "Ge", "Ge", "Ge", "Ge", "Ni", "Ni", "Ge", "Ge", "Ni", "Ni", "Ni", "Ni", "Ge", "Ge", "Ni", "Ni", "Ge", "Ge", "Ge", "Ge", "Ni", "Ni", "Ge", "Ge", "Ni", "Ni", "Ni", "Ni", "Al", "Al", "Al", "Al", "Al", "Al", "Al", "Ni", "Ni", "Ni", "Ni", "Ni", "Ni", "Ni", "Al", "Al", "Al", "Al", "Al", "Al", "Al", "Ni", "Ni", "Ni", "Ni", "Ni", "Ni", "Ni", "Al", "Al", "Al", "Al", "Al", "Al", "Al", "Ni", "Ni", "Ni", "Ni", "Ni", "Ni", "Ni", "Al", "Al", "Al", "Al", "Al", "Al", "Al", "Ni", "Ni", "Ni", "Ni", "Ni", "Ni", "Ni"], "positions_angstrom": [[-5.816, 2.986, 5.5], [-10.265, -3.475, 5.5], [-5.622, -1.825, 5.874], [-11.937, -1.825, 5.874], [-4.12, -0.046, 5.765], [-10.436, -0.046, 5.765], [-3.363, 5.435, 5.924], [-7.812, -1.025, 5.924], [-6.379, 0.759, 6.163], [-10.828, -5.702, 6.163], [-1.985, 2.28, 6.201], [-8.301, 2.28, 6.201], [-4.21, 1.978, 6.999], [-8.659, -4.482, 6.999], [-3.294, -1.88, 7.229], [-9.61, -1.88, 7.229], [-5.588, -2.216, 8.124], [-11.903, -2.216, 8.124], [-1.098, -0.646, 8.326], [-7.413, -0.646, 8.326], [-5.98, 1.18, 8.425], [-10.429, -5.28, 8.425], [-3.387, 0.144, 8.519], [-9.702, 0.144, 8.519], [-1.968, 1.981, 8.674], [-8.284, 1.981, 8.674], [-3.775, 3.539, 8.74], [-8.224, -2.922, 8.74], [-6.042, 3.192, 9.642], [-10.491, -3.268, 9.642], [-5.157, -0.655, 9.914], [-11.472, -0.655, 9.914], [-2.971, 5.467, 10.655], [-7.359, -1.011, 10.687], [-2.959, 0.459, 10.818], [-9.219, 0.413, 10.806], [-1.53, 2.328, 10.937], [-7.834, 2.284, 10.97], [-5.109, 1.34, 11.477], [-9.458, -5.165, 11.488], [-3.84, 3.252, 11.072], [-8.264, -3.224, 11.033], [-3.954, -1.834, 11.546], [-10.27, -1.809, 11.53], [-1.802, 4.232, 12.261], [-6.166, -2.274, 12.27], [-0.671, 0.638, 12.367], [-7.086, 0.624, 12.484], [-3.564, 0.13, 14.247], [-9.32, 0.09, 14.35], [-5.341, 1.635, 14.082], [-9.63, -5.354, 14.146], [-3.776, 3.466, 14.286], [-8.729, -3.141, 14.258], [-7.52, 2.498, 14.174], [-0.835, 2.512, 13.831], [-4.162, -2.192, 13.993], [-10.72, -1.781, 13.878], [-6.093, -0.788, 14.096], [-12.888, -0.808, 14.283], [-4.058, 5.332, 12.828], [-8.418, -1.371, 12.822], [-2.908, 1.855, 12.89], [-7.472, -4.567, 12.886], [-11.119, -1.247, 16.276], [-6.556, 0.556, 16.297], [-10.468, 1.543, 16.388], [-1.913, 2.117, 16.284], [-5.584, 3.173, 16.248], [-7.57, -2.181, 16.317], [-2.601, -0.593, 16.453], [-10.519, -3.526, 15.954], [-5.173, -1.413, 16.342], [-8.871, -0.192, 16.608], [-0.217, 0.418, 16.418], [-4.165, 1.214, 16.39], [-8.043, 2.378, 16.518], [-2.717, 4.336, 16.288], [-9.48, -1.866, 18.307], [-4.618, -0.019, 18.363], [-8.398, 1.015, 18.475], [-10.485, -4.58, 18.312], [-3.564, 2.813, 18.278], [-5.578, -2.72, 18.374], [-2.532, 5.563, 18.384], [-1.124, 3.71, 18.253], [-7.048, -0.897, 18.34], [-10.86, 0.053, 18.376], [-2.182, 0.91, 18.368], [-5.964, 1.905, 18.337], [-7.979, -3.639, 18.403], [-5.064, 4.58, 18.36], [-11.394, -1.356, 20.346], [-6.514, 0.489, 20.346], [-10.39, 1.412, 20.346], [-1.634, 2.335, 20.346], [-5.51, 3.258, 20.346], [-7.519, -2.279, 20.346], [-2.639, -0.434, 20.346], [-9.959, -3.202, 20.346], [-5.079, -1.356, 20.346], [-8.954, -0.434, 20.346], [-0.199, 0.489, 20.346], [-4.074, 1.412, 20.346], [-7.95, 2.335, 20.346], [-3.07, 4.181, 20.346], [-9.456, -1.818, 22.367], [-4.576, 0.028, 22.367], [-8.452, 0.951, 22.367], [-10.461, -4.586, 22.367], [-3.572, 2.797, 22.367], [-5.581, -2.741, 22.367], [-2.567, 5.565, 22.367], [-1.132, 3.72, 22.367], [-7.016, -0.895, 22.367], [-10.892, 0.028, 22.367], [-2.136, 0.951, 22.367], [-6.012, 1.874, 22.367], [-8.021, -3.664, 22.367], [-5.007, 4.642, 22.367]]}, "run_times": ["search of a film's placings with PET-MAD (120 atoms): 139 s on 16 vCPUs (AMD EPYC).", "r²SCAN+rVV10 relaxation of a slab, 5 runs (56 to 120 atoms): 111 to 773 s each on 16 vCPUs (AMD EPYC, Intel Xeon)."]}